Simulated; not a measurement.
{"film": "amorphous In–Ga oxide (In:Ga = 2:1)", "defect": "two H in an oxygen vacancy", "method": "Plane-wave PAW DFT in VASP 6.6.1, with the potentials In_d, Ga_d_GW, Zn, O and H, at 450 eV, in a periodic amorphous cell of about 72 metal atoms, made self-consistent at the one k-point (¼, ¼, ¼). Each run begins with a rough one in PBEsol, which in a charged cell gives a BRMIX warning, as it starts from neutral atoms. Every run is a single point at a structure that r²SCAN relaxed in our DFT code, in a cell that a learned potential had quenched. A defect's structure is a minimum from a search about one site. It needn't be the lowest there, nor its charge the stable one. The cell has one defect for about 100 O, and a uniform background cancels any charge. Its O are matched to the perfect film's by the least movement, which also names any vacant site, and a distance from the defect is from the nearest of that site and its H. r²SCAN and LAK are meta-GGAs, and HSE06 is a screened hybrid. A quadrupole coupling, as NMR sees it, is C_Q = eQV_zz/h, where V_zz is the largest principal value in size of the electric field gradient at the nucleus, with the atoms at rest and no spin. η is that tensor's asymmetry, from 0 to 1, and near 1 the sign of C_Q means little. Q is 2.85783 for ²H, −25.58 for ¹⁷O, 772 for ¹¹⁵In, 107 for ⁷¹Ga and 122 for ⁶⁷Zn, in mb (Pyykkö, Mol. Phys. 116, 1328, 2018), the last good to 8%. The cores are frozen, so their polarisation is left out. The atoms described are any H, any hydroxyl's O, the nearest metal to any H on metal and, where electrons are trapped, the nearby metal or pair of metals whose spheres gain most s electrons in r²SCAN. Beside an H, those must also match the metals that hold the electrons in our DFT code. If that leaves no O or no metal, the most changed one is added, which is that within 4 Å whose 1s level the defect moves most, up or down. In, Ga and Zn count as bonded to O within 2.65, 2.35 and 2.5 Å, and to H within 2.45, 2.2 and 2.25, and H to O within 1.3.", "film's_making": "The film is modelled by 8 cubic, periodic and stoichiometric cells of 180 atoms, with no surface and no hydrogen of their own. A learned potential cooled each from a melt, at 10 K/ps from 1,900 to 700 K, at no pressure. r²SCAN relaxed the cells to zero pressure, though a cube keeps a shear stress of about 1 GPa, and aged them: it put a vacancy (neutral, and +2) or a proton at each O, or a hydride beside each metal atom, relaxed, undid that and relaxed again, and kept any form that was over 0.04 eV lower with no O–O or metal–metal bond. A wider search can still find lower ones. A sputtered or ALD film isn't made so, and its structure may differ.", "known_errors": "Against PySCF's r²SCAN with all electrons in 11 small molecules, the gradients at In, Ga and Zn were on average 10 to 12% too small with the usual potentials, and 2 to 4% with semicore ones, which free the next s and p shells. With either they were about 4% too small at O, and 3% too large at H. In four cells of amorphous InGaZnO₄, semicore potentials raised In's by 10%, Ga's by 9% and Zn's by 4%. No value here is corrected for that. In five defects' cells with the usual potentials, a cutoff of 600 eV or four k-points moved an element's in r²SCAN by under 1% on average. No larger cell was tried, and no second code has repeated a film.", "lab_check": "Against seven measured couplings of Zn, Ga and O in crystalline oxides and hydroxides, r²SCAN's median miss was 20%, which misses our bar of 15%, LAK's 20% and HSE06's 18%. r²SCAN's were 20 to 26% too small at three Ga, 43% at the one Zn, and up to 17% too large at three O. With semicore potentials, which we tried afterwards, its median miss was 18%. We found none at In or H, or in a film.", "series": "Quadrupole couplings: pairs of H in oxygen vacancies in amorphous In–Ga oxide (In:Ga = 2:1)", "cell": {"name": "cell 4, site 80", "atoms_with_no_defect": "In48 Ga24 O108", "side_Å": 13.19, "film's_density_g/cm³": 6.44}, "charge": "0", "hydrogen_is": "two H on metals", "metals_about_the_vacant_site_in_the_perfect_film": "In2Ga", "atoms_within_4_Å_of_the_defect_or_described_below,_by_their_numbers_in_this_cell,_xyz_in_Å": "the vacant site: 0.04 -0.50 -1.90; H 179: 0.00 0.00 0.00; H 180: 0.30 -0.50 -2.57; Ga 65: 0.20 1.08 -3.02; In 33: -1.61 -0.21 -0.57; In 17: 1.71 -1.41 -1.43; O 107: 2.42 0.15 -0.25; O 101: -1.44 1.55 -2.18; O 112: 2.93 -0.47 -3.00; O 143: -2.52 -1.49 -1.91; O 83: 0.59 -3.16 -1.28; O 129: 0.32 1.17 -4.82; O 160: 1.46 2.11 -2.20; O 78: -1.81 -2.18 0.58; O 121: -0.66 3.02 0.49; O 178: -3.10 0.81 0.42; O 169: -0.03 -1.43 2.95; O 81: 1.59 -3.29 -3.92; In 14: -1.77 -3.31 -1.22; O 165: -2.46 -0.05 -4.66; O 128: 2.40 -2.40 1.00; Ga 59: -1.58 -2.13 2.34; Ga 53: 3.28 -0.59 1.20; In 7: 3.37 1.27 -1.84; In 16: 2.62 -1.89 -5.11; In 15: 0.53 0.35 3.69; In 23: -2.86 -2.02 -3.86; In 8: -2.22 2.40 1.83; O 147: 0.85 -1.27 -6.20; O 136: 1.07 2.15 2.95; In 40: -0.96 0.27 -6.19; O 132: 3.42 -2.78 -1.71; O 91: 2.49 -0.62 3.04", "about_this_form": ["This form is a minimum in r²SCAN, but not in HSE06. Relaxing it in HSE06 in our DFT code led to another structure, with a move of 0.8 Å and a formation energy about 0.1 eV lower. All values here, HSE06's included, are at r²SCAN's structure.", "The film doesn't go back once this defect is undone, so its changes include a lasting rearrangement."], "nuclei": [{"nucleus": "²H of atom 179", "is": "an H on metal", "neighbours_(and_how_many_O_each_metal_has)": "In at 1.72 Å (4 O); nearest O at 2.44 and 2.89 Å", "C_Q_MHz": {"r²SCAN": 0.057, "LAK": 0.06, "HSE06": 0.057}, "η": {"r²SCAN": 0.11, "LAK": 0.11, "HSE06": 0.12}}, {"nucleus": "²H of atom 180", "is": "an H on metal", "neighbours_(and_how_many_O_each_metal_has)": "Ga at 1.65 Å (3 O), In at 2.03 Å (4 O); nearest O at 2.67 and 2.71 Å", "C_Q_MHz": {"r²SCAN": 0.065, "LAK": 0.068, "HSE06": 0.067}, "η": {"r²SCAN": 0.21, "LAK": 0.21, "HSE06": 0.21}}, {"nucleus": "¹⁷O of atom 107", "is": "the most changed O within 4 Å", "neighbours_(and_how_many_O_each_metal_has)": "Ga at 1.84 Å (5 O), In at 2.09 Å (4 O), In at 2.17 Å (5 O)", "from_the_defect_Å": 2.44, "in_the_perfect_film": "Ga at 1.90 Å (5 O), In at 2.12 Å (5 O), In at 2.24 Å (5 O), In at 2.26 Å (6 O)", "moved_from_there_Å": 0.34, "in_the_perfect_film_in_r²SCAN": {"C_Q_MHz": -3.22, "η": 0.6}, "C_Q_MHz": {"r²SCAN": 4.31, "LAK": 4.04, "HSE06": 4.52}, "η": {"r²SCAN": 0.29, "LAK": 0.28, "HSE06": 0.28}}, {"nucleus": "¹¹⁵In of atom 33", "is": "the nearest metal to an H on metal", "neighbours": "O at 2.06, 2.07, 2.29 and 2.39 Å; H at 1.72 Å; nearest metal In at 3.17 Å", "from_the_defect_Å": 1.72, "in_the_perfect_film": "O at 2.11, 2.11, 2.11, 2.13, 2.23 and 2.46 Å; nearest metal In at 3.11 Å", "moved_from_there_Å": 0.1, "in_the_perfect_film_in_r²SCAN": {"C_Q_MHz": 258, "η": 0.27}, "C_Q_MHz": {"r²SCAN": -422, "LAK": -416, "HSE06": -439}, "η": {"r²SCAN": 0.69, "LAK": 0.7, "HSE06": 0.69}}, {"nucleus": "⁷¹Ga of atom 65", "is": "the nearest metal to an H on metal", "neighbours": "O at 1.81, 1.82 and 1.89 Å; H at 1.65 Å; nearest metal In at 3.30 Å", "from_the_defect_Å": 1.65, "in_the_perfect_film": "O at 1.82, 1.85, 1.91 and 1.92 Å; nearest metal In at 3.16 Å", "moved_from_there_Å": 0.22, "in_the_perfect_film_in_r²SCAN": {"C_Q_MHz": -17.8, "η": 0.66}, "C_Q_MHz": {"r²SCAN": 14.1, "LAK": 14.1, "HSE06": 14.6}, "η": {"r²SCAN": 0.64, "LAK": 0.65, "HSE06": 0.67}}], "other_atoms_within_4_Å": {"columns": "the atom (and its neighbours), its distance from the defect in Å, C_Q in MHz in the perfect film in r²SCAN, the same here in r²SCAN, LAK and HSE06, and η here in r²SCAN", "rows": ["In 17 (4 O and 1 H, was 6 O) 1.95 228 -273 -272 -290 0.25", "O 101 (In3Ga) 2.54 -2.05 -2.20 -2.08 -2.29 0.29", "O 112 (In4, was In3) 2.67 2.62 2.45 2.26 2.59 0.52", "O 143 (In3) 2.75 2.11 3.75 3.32 4.05 0.83", "O 83 (In3Ga) 2.79 1.99 -2.89 -2.63 -3.07 0.91", "O 129 (In2Ga) 2.80 -6.05 5.04 4.61 5.30 0.80", "O 160 (In2Ga, was In3Ga) 2.88 -2.27 4.91 4.50 5.13 0.47", "O 78 (In2Ga) 2.89 -5.05 -4.71 -4.36 -4.94 0.80", "O 121 (In2Ga, was In3) 3.13 2.26 4.04 3.79 4.12 0.44", "O 178 (In3Ga) 3.23 1.82 1.42 1.34 1.45 0.42", "O 169 (In2Ga) 3.28 5.11 5.44 4.99 5.70 0.70", "O 81 (In2Ga) 3.36 4.81 4.60 4.24 4.86 0.49", "In 14 (6 O) 3.41 308 322 320 338 0.82", "O 165 (In4) 3.49 2.65 2.28 2.17 2.34 0.72", "O 128 (In2Ga, was In3Ga) 3.54 -1.73 1.77 1.59 1.93 0.77", "Ga 59 (4 O) 3.54 -18.3 -18.5 -18.5 -19.3 0.91", "Ga 53 (5 O) 3.55 14.6 -9.0 -9.2 -9.3 0.45", "In 7 (5 O) 3.62 278 281 277 294 0.31", "In 16 (6 O, was 5 O) 3.71 391 373 370 393 0.21", "In 15 (5 O) 3.74 -342 -363 -359 -383 0.60", "In 23 (5 O) 3.74 -339 358 352 378 0.97", "In 8 (6 O) 3.74 276 289 285 304 0.95", "O 147 (In2Ga) 3.75 4.71 4.33 3.90 4.65 0.78", "O 136 (In3) 3.80 5.94 5.50 5.07 5.77 0.52", "In 40 (6 O) 3.91 205 203 201 211 0.75", "O 132 (In3Ga) 3.96 -2.15 -2.46 -2.42 -2.49 0.93", "O 91 (In3Ga) 3.97 2.52 2.50 -2.38 2.66 0.89"]}, "run_times": ["r²SCAN ground state, with core levels and field gradients, in VASP, 2 runs (180 to 181 atoms): 612 to 1,107 s each on 16 vCPUs (AMD EPYC, Intel Xeon).", "LAK ground state, with core levels and field gradients, in VASP (181 atoms): 670 s on 16 vCPUs (AMD EPYC).", "HSE06 ground state, with core levels and field gradients, in VASP (181 atoms): 4,007 s on 16 vCPUs (AMD EPYC)."]}